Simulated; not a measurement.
{"formula": "Sr2ZnSbO6", "space_group": "R-3", "property": "electric field gradients and quadrupole couplings", "method": {"name": "r²SCAN", "program": "dft", "known_error": "In our tests on 74 crystals, none a known magnet or with a U, 83 quadrupole couplings lay typically 10% from the measured ones, but small ones can be far off, and in four salts with nearly degenerate d orbitals Fe's Mössbauer splittings were mostly 1.6 to 3 times too large."}, "notes": ["The gradients are for atoms at rest. Vzz is the tensor's principal value of largest size. A coupling is the size of eQVzz/h, for the isotope's tabulated quadrupole moment Q (Stone, IAEA, INDC(NDS)-0833, 2021).", "Spin–orbit coupling is left out, which can move the gradients at and beside Sb. In our tests it moved some heavy elements' by next to nothing, and Bi's in Bi₂Se₃ by over half.", "The gradients are those of the magnetic state, whose order, uneven filling of the orbitals or slight distortion can give a site a gradient or an asymmetry that the structure's symmetry forbids. Where it makes a site's atoms differ, the largest is given. An NQR line leaves out the hyperfine field of that order, which would split it.", "The remaining notes are on the crystal's structure and ground state.", "r²SCAN can give a metal moments that are too large, or that the real one lacks, and can choose the wrong order."], "caution": "Some of these results are doubtful; see the notes after them.", "structure": {"cell": {"a": 5.678, "c": 13.643}, "sites": [["Sr", "6c", 0, 0, 0.2491], ["Zn", "3a", 0, 0, 0], ["Sb", "3b", 0, 0, 0.5], ["O", "18f", 0.0068, 0.4557, 0.2485]], "relaxed_in": "r²SCAN", "starting_structure": "a calculated one from the Alexandria database"}, "values": {"sites": {"Sr": {"Vzz_1e21_V_per_m2": 2.38, "asymmetry": 0.01, "isotope": "87Sr", "quadrupole_coupling_size_MHz": 17.5, "highest_NQR_line_MHz": 2.92}, "Zn": {"Vzz_1e21_V_per_m2": 0.25, "asymmetry": 0.01, "isotope": "67Zn", "quadrupole_coupling_size_MHz": 0.738, "highest_NQR_line_MHz": 0.221}, "Sb": {"Vzz_1e21_V_per_m2": 1.15, "asymmetry": 0.0, "Vzz_axis": "along c", "isotope": "121Sb", "quadrupole_coupling_size_MHz": 15.1, "highest_NQR_line_MHz": 4.54}, "O": {"Vzz_1e21_V_per_m2": 9.66, "asymmetry": 0.05, "isotope": "17O", "quadrupole_coupling_size_MHz": 5.98, "highest_NQR_line_MHz": 1.79}}}, "ground_state": {"method": "r²SCAN", "program": "dft", "energy_above_hull_meV_per_atom": 66, "magnetic_order": "ferromagnetic"}, "notes_on_the_results": {"notes": ["By Löwdin's projections, Sb's p orbital along the axis of Vzz holds 0.60 electrons, and the two across it 0.60 each on average. These counts move charge from anions to cations, so they compare only between sites with like neighbours, and to about 0.03 electron. In our tests an imbalance of under 0.2 electron followed the gradient poorly.", "At Sr, Zn and O, a coarser mesh of k-points may change the gradient by up to a quarter, or by 0.04 × 10²¹ V/m² where it is small.", "The remaining notes are on the crystal's structure and ground state.", "The crystal's relaxation began in space group P-1 with 10 atoms in the primitive cell, and ended within 0.03 Å of the higher symmetry of space group R-3.", "The crystal's carriers and moments are those of holes in its anions' p bands. A functional without exact exchange spreads such holes too far, and so can a hybrid on the same symmetric structure. A real crystal would probably trap them, on single anions or in bonds between two, and not be a magnetic metal."]}, "run_times": {"this_property": ["r²SCAN single point with electric field gradients, 2 runs (10 atoms, spin-polarised): 96 s (1,452 k-points) and 3.5 min (15×15×15 k-mesh) on 16 vCPUs (AMD EPYC).", "r²SCAN single point (10 atoms, 9×9×9 k-mesh, spin-polarised): 63 s on 16 vCPUs (AMD EPYC).", "Together these used 98 vCPU-minutes."]}}